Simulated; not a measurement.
{"formula": "Bi2MnIrO8", "space_group": "Cmmm", "property": "Bader charges", "method": {"name": "r²SCAN+U (U = 1.7 eV on Mn), with Bader's analysis of the density", "program": "our DFT code", "known_error": "In our tests on over 100 crystals, our DFT code's and VASP's mean charges of an element differed by 0.01 e in the median, and by about 0.3 e at most, in perchlorates, where our DFT code's match a calculation with all the electrons."}, "notes": ["Sites are numbered by element in the order of the structure's list, and are given only where an element's atoms differ by 0.05 e or more.", "A Bader charge is not an oxidation state: in a salt it's usually smaller, and in an alloy it also counts how the atoms share the space.", "Our own script averages the atoms' charges, and gives any maximum of the density on a bond between two like atoms of a non-metal or metalloid to those atoms.", "Electrons between the atoms, as in an electride, count as an atom's unless the density has a maximum there.", "The values leave out spin–orbit coupling.", "The remaining notes are on the crystal's structure and ground state.", "The magnetic orders were compared without spin–orbit coupling, which is strong on Ir, and can change which is lowest.", "r²SCAN+U can choose the wrong magnetic order, or give one to a crystal that really has none."], "caution": "The crystal's structure or ground state is in some doubt; see the notes after the results.", "values": {"mean_charges_e": {"Bi": 2.34, "Mn": 1.82, "Ir": 2.03, "O": -1.07}, "charges_of_unlike_sites_e": {"O1": -1.14, "O2": -1.03, "O3": -1.05}, "mean_basin_volumes_Å3": {"Bi": 14.5, "Mn": 8.9, "Ir": 12.0, "O": 12.8}}, "structure": {"cell": {"a": 6.65, "b": 6.78, "c": 6.763}, "sites": [["Bi", "4k", 0, 0, 0.2477], ["Mn", "2b", 0.5, 0, 0], ["Ir", "2c", 0.5, 0, 0.5], ["O", "4g", 0.2095, 0, 0], ["O", "4h", 0.2137, 0, 0.5], ["O", "8n", 0, 0.3222, 0.2624]], "relaxed_in": "r²SCAN+U (U = 1.7 eV on Mn)", "starting_structure": "a calculated one from the Alexandria database"}, "ground_state": {"method": "r²SCAN+U", "program": "our DFT code", "energy_above_hull_meV_per_atom": 124, "magnetic_order": "antiferromagnetic", "kind_of_order_is_decided_in_this_method": false}, "notes_on_the_results": {"notes": ["The remaining notes are on the crystal's structure and ground state.", "The crystal comes out as a metal with its U, which suits insulators: a U favours moments, and an order of charges or orbitals that would open a gap can be missed."]}, "run_times": {"this_property": ["Our DFT code, r²SCAN+U single point with Bader charges (24 atoms, 288 k-points, spin-polarised): 2.4 min on 16 vCPUs (Intel Xeon)."]}}